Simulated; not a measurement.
{"formula": "Zn4BeS5", "space_group": "I-4m2", "property": "surface energy and band edges", "of": {"face": "(1 0 1)", "terminations": ["Zn, with S at 0.19 Å and Zn at 0.70 Å beneath it as cut", "S, with Zn at 0.19 Å, S at 0.77 Å and Be at 0.92 Å beneath it as cut"]}, "method": {"name": "r²SCAN on a slab", "program": "dft"}, "notes": ["The cut breaks 8.0 Zn–S (2.32 to 2.33 Å) and 2.0 Be–S (2.17 Å) bonds per nm², for the two new faces together.", "The slab's two sides differ, so its energy and stress are their means, and any pair of numbers is in the order of the terminations.", "The slab is bare and stoichiometric. A learned potential (PET-OMat) chose its cut.", "The remaining notes are on the crystal's structure and ground state.", "The gap in r²SCAN is typically 20 to 30% too narrow, by our tests."], "caution": "Some of these results are doubtful; see the notes after them.", "values": {"mean_surface_energy_J_per_m2": null, "ionisation_energy_eV": null, "electron_affinity_eV": null}, "structure": {"cell": {"a": 3.726, "c": 26.625}, "sites": [["Zn", "4e", 0, 0, 0.1981], ["Zn", "4e", 0, 0, 0.4057], ["Be", "2a", 0, 0, 0], ["S", "2c", 0, 0.5, 0.25], ["S", "4f", 0, 0.5, 0.042], ["S", "4f", 0, 0.5, 0.6462]], "relaxed_in": "r²SCAN", "starting_structure": "a calculated one, made by putting other elements into a structure from the Materials Project or the Crystallography Open Database and relaxing it with the learned potential PET-OMat", "slab": {"atoms": 50, "thickness_A": 18.5, "surface_cell": {"a": 3.73, "b": 13.57, "gamma": 97.9}}}, "ground_state": {"method": "r²SCAN", "program": "dft", "energy_above_hull_meV_per_atom": 22, "magnetic_order": "none"}, "notes_on_the_results": {"notes": ["As cut, the slab has an electric field inside, from a polar cut or from charge that passes between its sides, and it wasn't relaxed. Another termination of this face needn't have one. Such a field tilts a slab's levels, and makes its energy depend on its thickness. So its figures are unreliable, and none is given as a value."], "on_the_method": {"known_error": "None applies, since it gives no value."}}, "run_times": {"this_property": ["The learned potential PET-OMat, first guess at the structure, which DFT may not use (10 atoms): 8 s on 4 vCPUs (AMD EPYC).", "The learned potential PET-OMat, screening and relaxations of candidate slabs, 4 runs (at most 128 atoms): from 47 s (1 face) to 3.9 min (14 faces) on 16 vCPUs, summing to 6.8 min.", "r²SCAN relaxation in a fixed cell (60 atoms, 4 k-points, cell with vacuum, 4 steps): 2.1 min on 4 vCPUs (Intel Xeon Platinum 8259CL).", "r²SCAN single point (60 atoms, 8 k-points, cell with vacuum): 4 s on one H100 GPU.", "r²SCAN single point, 3 runs (10 atoms): from 9 s (104 k-points) to 28 s (84 k-points) on 4 vCPUs, summing to 50 s.", "r²SCAN relaxation in a fixed cell, 5 runs (cell with vacuum): from 13 s (20 atoms, 16 k-points, 4 steps) to 60 s (90 atoms, 4 k-points, 5 steps) on 16 vCPUs (Intel Xeon), summing to 3.3 min.", "r²SCAN single point, 9 runs: from 15 s (60 atoms, 3 k-points, cell with vacuum) to 3.5 min (50 atoms, 60 k-points, cell with vacuum) on 16 vCPUs, summing to 11 min.", "r²SCAN single point, 5 runs: from 8 s (20 atoms, 9 k-points, cell with vacuum) to 33 s (60 atoms, 4 k-points, cell with vacuum) on 4 vCPUs, summing to 1.7 min.", "r²SCAN single point with band energies, 3 runs (cell with vacuum): from 43 s (40 atoms, 16 k-points, bands at 28 k-points) to 2.6 min (90 atoms, 8 k-points, bands at 13 k-points) on 16 vCPUs (Intel Xeon), summing to 5.4 min.", "r²SCAN single point with band energies, 2 runs (10 atoms, bands at 1 k-point): 4 s (49 k-points) and 6 s (25 k-points) on 4 vCPUs.", "HSE06 single point with band energies (10 atoms, 25 k-points, bands at 3 k-points): 11 s on 16 vCPUs (Intel Xeon).", "HSE06 single point, 3 runs (cell with vacuum): from 23 s (20 atoms, 9 k-points) to 2.4 min (60 atoms, 4 k-points) on 16 vCPUs, summing to 5.2 min.", "Together these used 8.9 vCPU-hours and 4 s of an H100.", "These runs were for 5 cuts of its faces together."]}}